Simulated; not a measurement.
{"formula": "ZnMnTe2", "space_group": "R3m", "property": "phonon spectrum", "method": {"name": "harmonic phonons by finite displacements in r²SCAN+rVV10", "program": "The DFT code for the forces and phonopy 4.13 for the dynamical matrices, with our own scripts for the force constants, their interpolation and the sums", "known_error": "In our tests of r²SCAN on magnetic insulators, mostly with a U, the highest optical frequency at Γ, without any longitudinal shift, was typically 1% from the measured one and at worst 35% (17 crystals), and the entropy, which lacks the spins' part, up to 22% too low (4). Those tests had phonopy's usual interpolation, and not this one, which hasn't been tested against measurement. It's least sure for the softest sound waves, which it can make too stiff or too soft, and so for the displacements, above all in layers, chains or molecules."}, "notes": ["The force constants are from frozen waves at 6 distinct wavevectors, on a superlattice that is at least 8 Å across. One further wave was calculated apart, and the interpolation doesn't use it.", "Its magnetic state has less symmetry than its space group, as has any distortion that comes with it, which can split modes, and where it makes two kinds of one named point, the softer is listed.", "The LO–TO splitting is from Born charges and ε∞ found by perturbation theory with PBEsol+U, on the crystal as relaxed in PBEsol+U, with a U of 3.9 eV on Mn, so the longitudinal modes and the highest frequency are less sure than the rest.", "The optical frequencies at Γ are without the shift of the longitudinal modes.", "On a superlattice under 10 Å across the displacements may be off by 5% or more, since it has few of the long waves on which they rest.", "The sums over the modes are given whether or not the crystal survives to each temperature, and leave out anharmonicity, thermal expansion and the spins' part.", "An instability between the calculated wavevectors could be missed, as could a weak one to a uniform strain.", "The Debye temperature is that of a Debye spectrum with the same mean frequency, and can lie far from the usual one, which rests on the sound waves.", "Wavevectors q are in the reciprocal axes of the conventional cell.", "The values leave out spin–orbit coupling.", "The remaining notes are on the crystal's structure and ground state.", "A non-collinear magnetic order, of which none was calculated, may be lower.", "Without a U, the gap in r²SCAN+rVV10 of a compound with moments on an open d shell can be several times too narrow.", "With spin–orbit coupling a gap in r²SCAN+rVV10 is usually too narrow, so it needn't be nearer the real one than the gap without.", "r²SCAN+rVV10 can choose the wrong magnetic order, or give one to a crystal that really has none."], "caution": "The crystal's structure or ground state is in some doubt; see the notes after the results.", "structure": {"cell": {"a": 4.35, "c": 21.595}, "sites": [["Zn", "3a", 0, 0, 0], ["Mn", "3a", 0, 0, 0.499], ["Te", "3a", 0, 0, 0.3731], ["Te", "3a", 0, 0, 0.8777]], "relaxed_in": "r²SCAN+rVV10", "starting_structure": "a calculated one from the Alexandria database"}, "values": {"has_imaginary_modes": false, "highest_frequency_cm-1": 217, "optical_frequencies_at_gamma_cm-1": [37, 38, 128, 170, 170, 174, 196, 198, 201], "highest_longitudinal_frequency_at_gamma_cm-1": 217, "frequencies_at_zone_boundary_cm-1": {"q = (0, 0, 3/2)": [27, 28, 34, 34, 79, 92, 169, 170, 191, 196, 198, 214], "q = (0, 1/2, 1)": [36, 38, 52, 52, 124, 136, 167, 169, 172, 195, 198, 203], "q = (1/2, 0, 1/2)": [43, 52, 59, 71, 116, 122, 167, 168, 175, 195, 197, 203]}, "dispersion_cm-1": {"(ζ, 0, 0)": {"ζ = 0": [0, 0, 0, 37, 38, 128, 170, 174, 180, 196, 200, 214], "ζ = 3/8*": [37, 47, 51, 72, 104, 128, 166, 167, 177, 195, 196, 205], "ζ = 3/4*": [37, 38, 44, 69, 89, 109, 168, 171, 180, 195, 200, 208], "ζ = 9/8*": [24, 37, 40, 46, 67, 108, 169, 173, 183, 196, 200, 213], "ζ = 3/2": [36, 38, 52, 52, 124, 136, 167, 169, 172, 195, 198, 203]}, "(ζ, ζ, 0)": {"ζ = 0": [0, 0, 0, 37, 38, 128, 170, 174, 180, 196, 200, 214], "ζ = 1/6*": [31, 49, 55, 70, 81, 125, 167, 169, 179, 195, 198, 206], "ζ = 1/4*": [40, 60, 66, 75, 105, 127, 161, 171, 174, 190, 201, 203], "ζ = 1/3*": [45, 51, 69, 84, 121, 123, 157, 169, 175, 188, 200, 205], "ζ = 1/2": [37, 38, 51, 52, 124, 135, 167, 168, 173, 197, 200, 201]}, "(0, 0, ζ)": {"ζ = 0": [0, 0, 0, 37, 38, 129, 170, 170, 182, 196, 199, 217], "ζ = 3/8*": [9, 9, 23, 37, 38, 125, 170, 170, 183, 196, 199, 217], "ζ = 3/4*": [17, 18, 36, 37, 45, 116, 169, 170, 187, 196, 199, 216], "ζ = 9/8*": [24, 24, 35, 35, 66, 103, 169, 170, 190, 196, 199, 215], "ζ = 3/2": [27, 28, 34, 34, 79, 92, 169, 170, 191, 196, 198, 214]}}, "density_of_states": {"bin_width_cm-1": 20, "percent_of_modes": [0, 8, 17, 9, 2, 6, 7, 1, 23, 15, 11]}, "mean_frequency_cm-1": 128, "mean_frequency_by_element_cm-1": {"Zn": 135, "Mn": 161, "Te": 107}, "debye_temperature_of_the_mean_frequency_K": 245, "widest_gap_cm-1": 21, "branch_groups": [{"branches": 6, "range_cm-1": [0, 136], "kinetic_energy_percent": {"Te": 70, "Zn": 17, "Mn": 13}}, {"branches": 6, "range_cm-1": [157, 217], "kinetic_energy_percent": {"Mn": 37, "Zn": 33, "Te": 30}}], "zero_point_energy_meV_per_atom": 23.8, "vibrational_free_energy_meV_per_atom": {"50 K": 22, "100 K": 16, "200 K": -11, "298 K": -49, "600 K": -209, "1000 K": -481}, "vibrational_entropy_J_per_K_mol_atoms": {"50 K": 7.6, "100 K": 17.8, "200 K": 32.3, "298 K": 41.7, "600 K": 58.8, "1000 K": 71.5}, "isochoric_heat_capacity_J_per_K_mol_atoms": {"50 K": 10.7, "100 K": 18.4, "200 K": 22.9, "298 K": 24.0, "600 K": 24.7, "1000 K": 24.9}, "isochoric_specific_heat_at_298_K_J_per_g_K": 0.256, "mean_on_site_force_constant_N_per_m": {"Zn": 81, "Mn": 98, "Te": 112}, "rms_displacement_along_one_axis_at_298_K_Å": {"Zn": 0.136, "Mn": 0.141, "Te": 0.125}, "rms_displacement_along_one_axis_at_0_K_Å": {"Zn": 0.051, "Mn": 0.053, "Te": 0.042}, "rms_displacement_by_axis_at_298_K_Å": {"Zn": {"c": 0.143, "perpendicular to c": 0.132}, "Mn": {"c": 0.132, "perpendicular to c": 0.144}, "Te": {"c": 0.125, "perpendicular to c": 0.125}}}, "ground_state": {"method": "r²SCAN+rVV10", "program": "dft", "energy_above_hull_meV_per_atom": 26, "magnetic_order": "antiferromagnetic"}, "notes_on_the_results": {"notes": ["For the interpolation, each force constant, apart from the dipoles' part, which is summed by Ewald's method, is shared among its pair's periodic images, with weights that fall as the seventh power of their distance, and the shares are then adjusted to meet Born and Huang's conditions of rotational invariance and zero stress. That leaves the modes at the superlattice's own wavevectors as they were calculated.", "Calculated apart, the lowest mode is 18 cm⁻¹ at q = (0, 1/8, 1/4), where the interpolation gives 17.", "The zone's boundary is listed only where a wave doubles the cell. The softest mode there has 66% of its kinetic energy on Te, 24% on Zn and 10% on Mn, and moves the atoms mostly perpendicular to c.", "The forces are those of its calculated antiferromagnetic order at 0 K.", "The dispersion's lines are in the reciprocal axes of the conventional cell, and run from Γ up to the wave that doubles the primitive cell. A point with * is interpolated, which is least sure for the lowest branches, and can make a real mode imaginary, or an imaginary one real. At ζ = 0 the longitudinal modes have their shift for that direction. On a superlattice under 10 Å across, a low mode with * can be off by half or more, as one was in our test of HfVGe. The moments make some equivalent directions unlike. Each line is only one of those, and its indices don't say which.", "The remaining notes are on the crystal's structure and ground state.", "In its magnetic order, a distortion strains the crystal by up to 0.4%, which is averaged out in the structure that is given."]}, "run_times": {"this_property": ["r²SCAN+rVV10 single point (8 atoms, 96 k-points, spin-polarised): 40 s on 4 vCPUs (AMD EPYC).", "r²SCAN+rVV10 single point, 72 runs (spin-polarised): from 13 s (8 atoms, 96 k-points) to 3.2 min (64 atoms, 12 k-points) on 16 vCPUs, summing to 45 min.", "PBEsol+U single point, 2 runs (8 atoms, spin-polarised): 12 s (48 k-points) and 21 s (160 k-points) on 4 vCPUs (AMD EPYC).", "PBEsol+U relaxation (8 atoms, 48 k-points, spin-polarised, 4 steps): 18 s on 4 vCPUs (AMD EPYC).", "PBEsol+U single point with band energies (8 atoms, 160 k-points, bands at 88 k-points, spin-polarised): 21 s on 16 vCPUs (Intel Xeon).", "PBEsol+U single point with band energies (8 atoms, 160 k-points, bands at 5 k-points, spin-polarised): 25 s on 4 vCPUs (AMD EPYC).", "PBEsol+U DFPT permittivity and Born charges with their ground state (8 atoms, 96 k-points, 432-point k-mesh for the density and further k-points of its own for the field's response, spin-polarised): 98 s on 32 vCPUs (Intel Xeon).", "phonopy, phonon spectrum and thermal properties from given force constants (4 atoms): 1 s on 4 vCPUs (AMD EPYC).", "phonopy, phonon spectrum and thermal properties from given force constants (4 atoms): 3 s on 1 vCPU (Intel Xeon).", "phonopy, phonon density of states from given force constants (4 atoms): 1 s on 1 vCPU (Intel Xeon).", "phonopy, phonon dispersion from given force constants (4 atoms): 1 s on 1 vCPU (Intel Xeon).", "Together these used 13 vCPU-hours."]}}